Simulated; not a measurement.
{"series": "Na on B's site in different crystals, at a charge of −2, as a scatterer of heat", "what_changes": "the host, in order of its own conductivity", "about": "These values are gathered from the members' own records, and the series may have further members that aren't given here. A pair of members is compared in the methods that have both. The methods disagree on it if two put it in opposite orders, each by more than any stated margin, and it's otherwise too close to tell if one is within that margin. Signs are counted likewise. A percentage is null where the mean size is within the margin. Agreement between methods doesn't show that they're right.", "quantities": [{"quantity": "the thermal resistivity that 1e20 defects per cm³ add at 300 K, in m K/kW", "methods_and_checks": ["Each value is from VASP's force constants in that method, our T-matrix for one defect, and phono3py's Boltzmann equation, with our own sum over the three lowest branches. HSE06 and PBEsol take part of their force constants from r²SCAN, so the three aren't independent. Scattering by free carriers is left out, and for dopants that give them the measured added resistivity is typically four times r²SCAN's. For other impurities r²SCAN's is typically off by a factor of 1.6, either way. Both missed our pass mark of 1.5. Defects nearly always lower the conductivity, so the tally of signs says little here."], "members": [{"member": "cubic BN", "r²SCAN": 1.88, "HSE06": 1.74, "PBEsol": 1.79}, {"member": "BAs", "note": "It's rough in HSE06 and PBEsol, for a reason that its own record gives. In r²SCAN the guest has moved 1.6 Å off the site of the B that it replaces, so it isn't a plain substitution, and is more like an interstitial beside a vacancy.", "r²SCAN": 10.7, "HSE06": 10.8, "PBEsol": 11.4}], "agreement": {"all methods": {"on_each_member's_sign": {"agree": 2, "disagree": 0}, "on_each_pair's_order": {"agree": 1, "disagree": 0}}, "HSE06 against r²SCAN": {"on_each_member's_sign": {"agree": 2, "disagree": 0}, "on_each_pair's_order": {"agree": 1, "disagree": 0}, "mean_difference": -0.02, "mean_absolute_difference_as_percent_of_the_mean_size": 1.9, "mean_absolute_difference_in_changes_between_members_as_percent_of_their_mean_size": 2.7}, "PBEsol against r²SCAN": {"on_each_member's_sign": {"agree": 2, "disagree": 0}, "on_each_pair's_order": {"agree": 1, "disagree": 0}, "mean_difference": 0.305, "mean_absolute_difference_as_percent_of_the_mean_size": 6.3, "mean_absolute_difference_in_changes_between_members_as_percent_of_their_mean_size": 9.0}}}, {"quantity": "the fall in the conductivity, as a mean over directions, at 300 K with 1e20 defects per cm³, in per cent", "methods_and_checks": ["Each value is from VASP's force constants in that method, our T-matrix for one defect, and phono3py's Boltzmann equation, with our own sum over the three lowest branches. HSE06 and PBEsol take part of their force constants from r²SCAN, so the three aren't independent. Scattering by free carriers is left out, and for dopants that give them the measured added resistivity is typically four times r²SCAN's. For other impurities r²SCAN's is typically off by a factor of 1.6, either way. Both missed our pass mark of 1.5. Defects nearly always lower the conductivity, so the tally of signs says little here."], "members": [{"member": "cubic BN", "r²SCAN": 59.7, "HSE06": 60.5, "PBEsol": 60.2}, {"member": "BAs", "note": "It's rough in HSE06 and PBEsol, for a reason that its own record gives. In r²SCAN the guest has moved 1.6 Å off the site of the B that it replaces, so it isn't a plain substitution, and is more like an interstitial beside a vacancy.", "r²SCAN": 93.9, "HSE06": 94.6, "PBEsol": 93.4}], "agreement": {"margin": 1.0, "all methods": {"on_each_member's_sign": {"agree": 2, "disagree": 0}, "on_each_pair's_order": {"agree": 1, "disagree": 0}}, "HSE06 against r²SCAN": {"on_each_member's_sign": {"agree": 2, "disagree": 0}, "on_each_pair's_order": {"agree": 1, "disagree": 0}, "mean_difference": 0.75, "mean_absolute_difference_as_percent_of_the_mean_size": 1.0, "mean_absolute_difference_in_changes_between_members_as_percent_of_their_mean_size": 0.3}, "PBEsol against r²SCAN": {"on_each_member's_sign": {"agree": 2, "disagree": 0}, "on_each_pair's_order": {"agree": 1, "disagree": 0}, "mean_difference": 0.0, "mean_absolute_difference_as_percent_of_the_mean_size": 0.7, "mean_absolute_difference_in_changes_between_members_as_percent_of_their_mean_size": 2.9}}}, {"quantity": "the guest's mean stiffness against being moved alone, as a change in per cent from that of the atom that it replaces", "methods_and_checks": ["Each value is from VASP's force constants in that method, our T-matrix for one defect, and phono3py's Boltzmann equation, with our own sum over the three lowest branches. HSE06 and PBEsol take part of their force constants from r²SCAN, so the three aren't independent. Scattering by free carriers is left out, and for dopants that give them the measured added resistivity is typically four times r²SCAN's. For other impurities r²SCAN's is typically off by a factor of 1.6, either way. Both missed our pass mark of 1.5."], "members": [{"member": "cubic BN", "r²SCAN": -28.0, "HSE06": -31.0, "PBEsol": -31.0}, {"member": "BAs", "note": "It's rough in HSE06 and PBEsol, for a reason that its own record gives. In r²SCAN the guest has moved 1.6 Å off the site of the B that it replaces, so it isn't a plain substitution, and is more like an interstitial beside a vacancy.", "r²SCAN": -31.0, "HSE06": -35.0, "PBEsol": -34.0}], "agreement": {"margin": 2.0, "all methods": {"on_each_member's_sign": {"agree": 2, "disagree": 0}, "on_each_pair's_order": {"agree": 1, "disagree": 0}}, "HSE06 against r²SCAN": {"on_each_member's_sign": {"agree": 2, "disagree": 0}, "on_each_pair's_order": {"agree": 1, "disagree": 0}, "mean_difference": -3.5, "mean_absolute_difference_as_percent_of_the_mean_size": 11.9, "mean_absolute_difference_in_changes_between_members_as_percent_of_their_mean_size": 33.3}, "PBEsol against r²SCAN": {"on_each_member's_sign": {"agree": 2, "disagree": 0}, "on_each_pair's_order": {"agree": 1, "disagree": 0}, "mean_difference": -3.0, "mean_absolute_difference_as_percent_of_the_mean_size": 10.2, "mean_absolute_difference_in_changes_between_members_as_percent_of_their_mean_size": 0.0}}}]}